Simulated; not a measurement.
{"fragment": "cod", "formula": "C8H12", "abbreviations": {"cod": "1,5-cyclooctadiene, C8H12"}, "face": "η₂-CuAl(001)", "about": "Part of a network of reactions for the thermal atomic layer deposition of CuAl on itself. The slab was cut from the crystal at rev-vdW-DF2's lattice (a = 12.064, b = 4.085, c = 6.914 Å), and is 11.3 Å thick, with its lowest 70% of atoms held and Al and Cu outermost. That cell is monoclinic, with β = 124.9°. In rev-vdW-DF2 it had the lowest surface energy of 43 endings of 6 low-index faces that aren't polar, each in its smallest cell, at chemical potentials midway between those of the film's equilibria with its two neighbouring solids. In rev-vdW-DF2's tests of this slab with Cl, CO and an adatom, a finer k-mesh than the energies' moved an energy of adsorption by up to 0.02 eV (1.6%), a wider cell (where the site was the same) by 0.01 eV (1.1%), and more held layers by 0.05 eV (3.6%), where the percentages are of those energies' mean size. The film is taken to be this form of the crystal, though it may grow in another, or be amorphous.", "method": "Plane-wave PAW DFT. rev-vdW-DF2 made the structures and vibrations, from starts that learned potentials proposed, and r²SCAN+rVV10, optB88-vdW and RPBE are single points on those structures. optB88-vdW is close kin to rev-vdW-DF2, so their agreement shows little, and RPBE has no dispersion, so it binds large fragments too weakly. A star marks what is adsorbed. Each fragment is alone in its cell on a clean face, where a film that grows is crowded and rough. Energies are electronic, with no zero-point energy unless they say so. The slab is Al60Cu55, with its lowest 80 atoms held, in a cell of 1.23 nm² by 30 Å, with a dipole correction. Its k-mesh is 2×2 shifted for structures and 3×3 shifted for energies, which are extrapolated from a Gaussian smearing of 0.2 eV. Each energy had a search for lower electronic states. rev-vdW-DF2's also tested for a magnet, and the other methods have spin only where it found one. Free molecules and solids were relaxed in rev-vdW-DF2 too, in cells and meshes of their own, and each method has one cutoff for them and the slab. Atoms count as bonded within 1.22 times the sum of their covalent radii plus 0.1 Å, and hollows of different stacking aren't told apart. Wavenumbers are with the slab held still, so by the reduced mass the stretch of a bond to one of its atoms is too low, by up to about half where that atom is much the lighter.", "search": "The learned potential PET-MAD relaxed 112 starts, which were made by docking it at random sites. It then tried 96 changes to the lowest. Another learned potential relaxed 144 more starts. DFT relaxed 5 of the proposed structures.", "known_errors": ["Against 9 binding energies of H, O and small molecules on Ru, Rh and Ir, derived from measurements, the mean absolute error was 0.33 eV (29% of the mean size) in rev-vdW-DF2, 0.49 (43%) in r²SCAN+rVV10, 0.33 (29%) in optB88-vdW and 0.29 (25%) in RPBE. In rev-vdW-DF2, all of them were too strong. RPBE's error is mostly that of NH₃ and two alkanes, which it binds too weakly or not at all. In rev-vdW-DF2, 7 differences between them of over 0.2 eV (0.61 on average) were 25% off, and 100% had the right sign. So rev-vdW-DF2 missed our pass mark (0.2 eV and 25%, with differences under 50% off and 85% right in sign). Trends between faces are barely tested. No measured case had a halogen, a precursor or a large ligand, or was on Mo or a compound.", "A random 75 early fragments were searched again, about three times as hard and from another seed. In rev-vdW-DF2 that found a state over 0.1 eV lower (3% of a mean formation energy) in 6 of them, by at most 0.8 eV. The larger ones among them had had about 50 to 65 starts on PET-MAD, where later ones have 112."], "first_starts_that_became_something_else_on_PET-MAD": {"[CH]1[CH2][CH2][CH]2[CH][CH2][CH2][CH]12*": 2}, "adsorption_energy_eV": {"reaction": "cod(g) → cod*", "rev-vdW-DF2": -1.38, "r²SCAN+rVV10": -1.35, "optB88-vdW": -1.53, "RPBE": -0.26, "range": "1.27 eV, 112% of their mean size (0.18 eV without RPBE)", "signs": "agree"}, "formation_energy_eV": {"reaction": "8 CH4(g) → cod* + 10 H2(g)", "rev-vdW-DF2": 6.81, "r²SCAN+rVV10": 7.86, "optB88-vdW": 6.59, "RPBE": 9.03, "range": "2.44 eV, 32% of their mean size (1.27 eV without RPBE)", "signs": "agree"}, "desorption": {"about": "Whole, by detailed balance with an ideal gas, assuming that every collision sticks with no barrier, on 15 sites a nm². It may react sooner. The adsorbate's atoms vibrate harmonically on a rigid slab, with imaginary modes and those under 50 cm⁻¹ raised to that, which understates the entropy of what is loosely bound.", "°C": [200, 300, 400], "rev-vdW-DF2_zero_point_change_on_adsorbing_eV": -0.03, "free_energy_of_adsorption_at_10_Pa_eV": {"rev-vdW-DF2": [-0.03, 0.25, 0.53], "r²SCAN+rVV10": [-0.01, 0.28, 0.55], "optB88-vdW": [-0.19, 0.1, 0.38]}, "log10_rate_constant_per_s": {"rev-vdW-DF2": [3.5, 6.0, 7.8], "r²SCAN+rVV10": [3.8, 6.3, 8.0], "optB88-vdW": [1.9, 4.7, 6.6], "range": [1.9, 1.6, 1.4]}, "unbound_at_this_structure_or_too_weakly_bound_for_a_rate_in": ["RPBE"]}, "in_rev-vdW-DF2": {"bonded": "C to 1 Al (×2)", "bonds_to_the_slab_Å": {"C11–Al(s)": [2.05], "C13–Al(s)": [2.04]}, "own_bonds_Å": {"C1–C3": 1.34, "C3–C5": 1.5, "C5–C8": 1.53, "C8–C11": 1.55, "C11–C13": 1.53, "C13–C15": 1.53, "C1–C18": 1.5, "C15–C18": 1.55}, "bader_charge_e": -1.31, "bader_charges_e": {"C1": -0.04, "C3": -0.05, "C5": 0.03, "C8": 0.04, "C11": -0.57, "C13": -0.58, "C15": 0.04, "C18": 0.05}, "work_function_eV": {"clean": 4.09, "with_it": 4.24}, "largest_move_of_a_slab_atom_Å": 0.54, "wavenumbers_cm-1": "29 57 81 104 155 179 225 259 303 319 348 405 493 546 633 665 694 766 792 837 851 875 915 957 963 966 984 1024 1046 1066 1092 1122 1158 1184 1209 1244 1255 1276 1298 1313 1317 1340 1388 1392 1415 1430 1467 1652 2760 2814 2835 2877 2879 2903 2919 2943 2952 3002 3009 3040", "poses_and_their_eV_above_it_on_the_structures_mesh": [["C to 1 Al (×2)", 0.0], ["C to 1 Al (×2)", 0.11], ["C to 1 Al (×2)", 0.26], ["C to 1 Al (×3); C to 1 Cu", 0.71]], "structure_Å": "C1 0.00 0.00 4.57; H2 0.94 -0.39 4.99; C3 -0.84 -0.91 4.06; H4 -0.52 -1.96 4.13; C5 -2.20 -0.76 3.42; H6 -2.91 -1.36 4.02; H7 -2.16 -1.28 2.44; C8 -2.79 0.63 3.21; H9 -3.87 0.50 2.98; H10 -2.78 1.19 4.16; C11 -2.14 1.46 2.07; H12 -2.52 2.50 2.14; C13 -0.61 1.48 2.01; H14 -0.25 0.44 1.94; C15 0.11 2.14 3.19; H16 1.20 2.11 3.00; H17 -0.15 3.21 3.25; C18 -0.15 1.50 4.58; H19 -1.14 1.79 4.93; H20 0.57 1.93 5.30; Al(s) -2.94 0.85 0.29; Al(s) 0.11 2.23 0.26"}, "run_times": ["a search for a fragment's poses with the learned potential PET-MAD (135 atoms): 1,274 s on 16 vCPUs (AMD EPYC).", "relaxations with a learned potential, and not DFT (135 atoms): 16 s on one shared H100.", "rev-vdW-DF2 relaxation of a slab, 6 runs (115 to 135 atoms): 109 to 926 s each on 16 vCPUs (AMD EPYC, Intel Xeon).", "rev-vdW-DF2 single point on a slab, with a search for lower electronic states, 3 runs (115 to 135 atoms): 36 to 1,308 s each on 16 vCPUs (AMD EPYC, Intel Xeon).", "r²SCAN+rVV10 single point on a slab, with a search for lower electronic states, 2 runs (115 to 135 atoms): 228 to 273 s each on 16 vCPUs (AMD EPYC).", "optB88-vdW single point on a slab, with a search for lower electronic states, 2 runs (115 to 135 atoms): 135 to 344 s each on 16 vCPUs (Intel Xeon).", "RPBE single point on a slab, with a search for lower electronic states, 2 runs (115 to 135 atoms): 67 to 85 s each on 16 vCPUs (AMD EPYC).", "rev-vdW-DF2 force constants of an adsorbate by finite differences in the DFT code, 4 runs (135 atoms): 768 to 2,286 s each on 16 vCPUs (AMD EPYC, Intel Xeon)."]}